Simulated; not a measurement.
{"formula": "HfB", "space_group": "Pnma", "property": "pair of antisites", "of": {"defect": "B and Hf on each other's sites", "ends_as": "another defect, in which an exchanged atom lies far from the site that it was given", "charge": 0}, "method": {"name": "r²SCAN supercell, relaxed in a fixed cell", "program": "dft", "known_error": "It wasn't checked against measurement; in our tests larger cells changed it by up to 0.52 eV, and may change it by more where the two atoms aren't neighbours or leave their sites."}, "notes": ["Two nearby atoms of unlike elements, from among B and Hf, were exchanged in a supercell of 64 atoms that repeats every 9.8 Å, and all atoms were relaxed in the fixed cell.", "The values leave out spin–orbit coupling."], "caution": "Some of these results are doubtful; see the notes after them.", "values": {"energy_to_exchange_two_nearby_atoms_eV": 8.47}, "structure": {"cell": {"a": 6.522, "b": 3.218, "c": 4.921}, "sites": [["Hf", "4c", 0.1779, 0.25, 0.1253], ["B", "4c", 0.0292, 0.25, 0.5944]], "relaxed_in": "r²SCAN", "starting_structure": "a calculated one from the Alexandria database"}, "ground_state": {"method": "r²SCAN", "program": "dft", "energy_above_hull_meV_per_atom": 14, "magnetic_order": "none"}, "notes_on_the_results": {"notes": ["The cheapest pair that stays exchanged is B–Hf (4.08 Å), whose exchange takes 8.47 eV.", "The exchanged Hf ends 1.2 Å and the exchanged B ends 1.0 Å from the site that it was given, so the energy is that of what the swap turns into, and not of a plain pair of antisites. The distances that shorten by 0.4 Å or more, to under 3.6 Å, are 2 Hf–Hf from 4.11 to 3.05 Å, 1 B–Hf from 3.22 to 2.51 Å, 1 B–Hf from 3.48 to 2.61 Å, 1 B–Hf from 4.10 to 2.67 Å, 2 B–B from 2.52 to 1.79 Å, 1 B–B from 3.22 to 1.81 Å and 10 more, which may include new bonds. In all, 2 B and 1 Hf move by 1.0 to 2.0 Å.", "A learned potential (PET-OMat) gave DFT its first guesses, and found no other low minimum by pushing the atoms around this pair, leaving aside any in which it goes back. Also relaxed: B–Hf (4.10 Å), 0.04 eV higher. B–Hf (2.79 Å), B–Hf (2.51 Å), B–Hf (2.53 Å) and B–Hf (2.50 Å) don't count, since on relaxing one of the two atoms goes back to its own site. But the exchange of B–Hf (2.79 Å) then leaves another defect, with an atom of B 1.2 Å from the nearest B site. That takes only about 3.8 eV, on the relaxation's k-points and with no further check, so the crystal may disorder more easily than its swap suggests. Further pairs were relaxed only with that potential, which puts B–Hf (4.47 Å), B–Hf (4.37 Å), B–Hf (4.12 Å) and B–Hf (4.26 Å) higher, though it can misrank them."]}, "run_times": {"this_property": ["The learned potential PET-OMat, relaxations of a supercell with an antisite pair, 2 runs (64 atoms): 40 s (4 defect positions) and 2.0 min (6 defect positions) on 16 vCPUs.", "r²SCAN relaxation in a fixed cell, 4 runs (64 atoms, 3×3×3 k-mesh): from 6 s (5 steps) to 15 s (16 steps) on one H100 GPU, summing to 37 s.", "r²SCAN relaxation in a fixed cell, 3 runs (64 atoms, 3×3×3 k-mesh): from 4.9 min (20 steps) to 6.0 min (13 steps) on 16 vCPUs (Intel Xeon), summing to 16 min.", "r²SCAN single point, 2 runs (8 atoms): 13 s (216 k-points) and 21 s (1,536 k-points) on 4 vCPUs (Intel Xeon).", "r²SCAN single point, 2 runs (64 atoms, 192 k-points): 14 s each on one H100 GPU.", "Together these used 5.1 vCPU-hours and 65 s of an H100.", "Its runs, timed or not, include those on the perfect crystal."]}}